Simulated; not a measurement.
{"formula": "GdTaO4", "space_group": "I4_1/a", "property": "effective masses", "method": {"name": "r²SCAN without spin–orbit coupling or phonons, as the bare bands' conductivity masses, averaged over each edge's carriers at 300 K", "program": "Our DFT code and BoltzTraP2 26.3.1", "known_error": "We have no test on magnets or on bands as narrow as its electrons' and holes', whose masses depend strongly on the functional, and whose real carriers often hop as small polarons."}, "notes": ["A carrier's mass is the harmonic mean over directions.", "The distance to the next band is the least at one k-point, among the states within 0.1 eV of the edge.", "Spin–orbit coupling on its heavy atoms can change the masses markedly.", "The moments are held in their order, which a real crystal may have lost at 300 K. Another order, even of nearly the same energy, can halve or double a heavy mass.", "Coordinates of k are in the reciprocal axes of the conventional cell.", "The remaining notes are on the crystal's structure and ground state.", "In a wide-gap oxide of Ti, V, Nb, Ta, Mo or W, the gap in r²SCAN is typically 0 to 15% below the measured edge of absorption, by our tests.", "r²SCAN can choose the wrong magnetic order, or give one to a crystal that really has none."], "caution": "Some of these results are doubtful; see the notes after them.", "structure": {"origin_choice": 2, "cell": {"a": 5.25, "c": 11.115}, "sites": [["Gd", "4a", 0, 0.25, 0.125], ["Ta", "4b", 0, 0.25, 0.625], ["O", "16f", 0.175, 0.0033, 0.7146]], "relaxed_in": "r²SCAN", "starting_structure": "a guess, made by putting other elements into another crystal's structure, and relaxing or resizing it with learned potentials"}, "values": {"electron_mass_mₑ": 6.1, "electron_masses_by_direction_mₑ": {"in the ab plane": 4.3, "along c": 36}, "electron_density_of_states_mass_mₑ": 9.4, "effective_density_of_conduction_states_at_300_K_per_cm3": 7.2e+20, "conduction_bottom_at": "zone-boundary point k = (0.5, 0.5, 0)", "distance_to_the_next_conduction_band_of_its_spin_eV": 0.02, "hole_mass_mₑ": 3.1, "hole_masses_by_direction_mₑ": {"in the ab plane": 2.4, "along c": 6.5}, "hole_density_of_states_mass_mₑ": 5.9, "effective_density_of_valence_states_at_300_K_per_cm3": 3.6e+20, "valence_top_at": "zone-boundary point k = (0, 0, 1)", "distance_to_the_next_valence_band_of_its_spin_eV": 0.0}, "ground_state": {"method": "r²SCAN", "program": "our DFT code", "energy_above_hull_meV_per_atom": 16, "magnetic_order": "antiferromagnetic"}, "repeats": [{"of": "a calculation of effective masses", "report": ["Carrier masses, on the structure that our DFT code relaxed, by BoltzTraP2 on VASP's bands in r²SCAN without spin–orbit coupling, whose gap is 4.78 eV. They are averaged over the carriers in all of a band edge's valleys at 300 K, with one relaxation time. Below, k is in the reciprocal axes of the conventional cell.", "Electrons, whose edge lies at the zone-boundary point k = (0.5, 0.5, 0): 12.2 mₑ in the ab plane and 53 along c, with a harmonic mean of 16.4. Their density-of-states mass, with all bands and valleys, is 15.5 mₑ. At the edge's own wavevector, the next band of its spin lies 0.04 eV higher. Among the states within 0.1 eV of the edge, that vertical distance falls to about 0.02 eV.", "Holes, whose edge lies at the zone-boundary point k = (0, 0, 1): 2.44 mₑ in the ab plane and 6.16 along c, with a harmonic mean of 3.06. Their density-of-states mass, with all bands and valleys, is 5.98 mₑ. Two bands of one spin meet at the edge.", "A mass over 50 mₑ is only rough, and the interpolation's noise can make it far too light.", "Each run chooses its own uniform k-mesh, which here has 432 points, so part of any difference from another run may be the mesh's."], "run_times": {"this_calculation": ["BoltzTraP2, band interpolation and Boltzmann transport (12 atoms, 24 bands, 398 irreducible k-points): 13 s on 4 vCPUs (AMD EPYC)."]}}], "notes_on_the_results": {"notes": ["Two bands of one spin meet at the valence top.", "The conduction bottom may be gadolinium's empty 4f level, as it chiefly was in 13 of the 29 crystals with Gd and a gap over 4 eV whose edges we analysed. The electrons' masses then depend strongly on where that level falls, and in one repeat a second code's was nearly three times as heavy.", "The remaining notes are on the crystal's structure and ground state.", "The crystal lies 16 meV per atom above another structure of this formula, one from the Materials Project in space group P2/c."]}, "run_times": {"this_property": ["Our DFT code, r²SCAN single point with band energies, 5 runs (12 atoms, 245 k-points, spin-polarised): from 11 s (bands at 67 k-points) to 42 s (bands at 293 k-points) on 16 vCPUs (AMD EPYC), summing to 2.4 min.", "BoltzTraP2, band interpolation and Boltzmann transport (12 atoms, 24 bands, 398 irreducible k-points): 21 s on 4 vCPUs (AMD EPYC).", "Together these used 40 vCPU-minutes."]}}